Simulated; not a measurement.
{"formula": "BN", "space_group": "Fmm2", "property": "refractive index and optical absorption", "method": {"name": "r²SCAN+rVV10 by independent particles, moved to HSE06's gap, without excitons, local fields, phonons or spin–orbit coupling", "program": "dft", "known_error": "In our tests on 54 crystals with direct gaps over 1.2 eV, it missed the refractive index measured below the gap by 3% on average, while Abbe numbers were about a quarter too high, and absorption near the edge was often only half the measured."}, "notes": ["Local fields would lower the index and the absorption most for light polarised perpendicular to its layers. In our tests on four layered semiconductors, that index less the one within the layers was 0.2 to 0.6 too high, so a large birefringence may be half the real one, and a small one many times too small or of the wrong sign.", "Coordinates of k are in the reciprocal axes of the conventional cell.", "The remaining notes are on the crystal's structure and ground state.", "The gap in r²SCAN+rVV10 is typically 20 to 30% too narrow, by our tests."], "values": {"refractive_index_at_long_wavelengths": 1.93, "electronic_permittivity": 3.72, "refractive_index_at_589_nm": 1.97, "refractive_index_at_589_nm_by_polarisation": {"along a": 2.09, "along b": 1.69, "along c": 2.1}, "birefringence_at_long_wavelengths": 0.38, "birefringence_at_589_nm": 0.411, "abbe_number": 35, "onset_of_direct_absorption_at_1_per_μm_eV": 5.92, "onset_above_band_gap_eV": 1.24, "onset_of_direct_absorption_at_10_per_μm_eV": 5.94, "direct_absorption_at_589_nm_per_μm": 0, "efficiency_of_an_ideal_solar_cell_0.5_μm_thick_by_direct_absorption_percent": 0.0}, "measured": ["Measured on BN (cubic): electronic permittivity 4.5 (polycrystal, 298 K, hot-pressed compact of crystallites, infrared reflectivity oscillator analysis).", "Measured on BN (phase not stated): electronic permittivity 4.5.", "Measured on BN (cubic, F-43m): refractive index 2.097 (at 712.5 nm, 300 K).", "Measured on BN (hexagonal (h-BN), P63/mmc): refractive index 2.1 (in the basal plane).", "Measured on BN (phase not stated): refractive index 2.05 (along c, at 540-3540 GHz).", "Measured on BN (phase not stated): refractive index 2.1.", "Measured on BN (cubic, F-43m): refractive index 2.12.", "Measured on BN (hexagonal layered (hBN), P63/mmc): size of the birefringence 0.9 (single crystal, at 250 nm, optically negative, imaging spectroscopic ellipsometry)."], "structure": {"cell": {"a": 2.502, "b": 6.586, "c": 4.327}, "sites": [["B", "4a", 0, 0, 0], ["N", "4a", 0, 0, 0.3335]], "relaxed_in": "r²SCAN+rVV10", "starting_structure": "a calculated one from the Materials Project"}, "ground_state": {"method": "r²SCAN+rVV10", "program": "dft", "energy_above_hull_meV_per_atom": 0, "magnetic_order": "none"}, "notes_on_the_results": {"notes": ["Every transition is moved up by 0.79 eV, which makes the least direct gap 5.92 eV, as in HSE06. The band gap in HSE06 is 4.68 eV, and without phonons nothing is absorbed between the two.", "The transition across r²SCAN+rVV10's least direct gap, at a point near k = (0.65, 0, 0), is allowed: its Kane energy 2|p|²/m is 5.7 eV, as a mean over polarisations (6.1 along a, 0.00 along b and 11 along c).", "The polarisations' onsets lie close together: their spread, from where one reaches 1 per μm to where all do, is 0.04 eV.", "Up to 13 eV, the mean ε₂, smoothed, has peaks of 9.1 at 7.0 eV and 3.1 at 11.2 eV.", "The onsets share the error of HSE06's gap. In our tests on crystals other than halides to which it gave 4 to 6 eV, HSE06 missed 14 measured band gaps by 0.4 eV on average, nearly always too narrow, and 28 edges of absorption by as much, either way."]}, "run_times": {"this_property": ["HSE06 single point with band energies (2 atoms, 360 k-points, bands at 2 k-points): 8 s on 16 vCPUs (AMD EPYC).", "r²SCAN+rVV10 single point with independent-particle optics, 2 runs (2 atoms, 1,152 k-points): 4 s (1 k-point for the optics, 5 empty bands) and 30 s (6 empty bands) on 4 vCPUs (Intel Xeon).", "Together these used 4.4 vCPU-minutes."]}}